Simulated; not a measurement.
{"formula": "Na4SiSe4", "space_group": "Pnma", "property": "effective masses", "method": {"name": "r²SCAN+rVV10 without spin–orbit coupling or phonons, as the bare bands' conductivity masses, averaged over each edge's carriers at 300 K", "program": "The DFT code and BoltzTraP2 26.3.1", "known_error": "In our tests against HSE06 with spin–orbit coupling, r²SCAN's mean masses were 8% off for the electrons of 12 semiconductors and 13% off for the holes of nine, which were mostly too light."}, "notes": ["A carrier's mass is the harmonic mean over directions.", "The distance to the next band is the least at one k-point, among the states within 0.1 eV of the edge.", "The remaining notes are on the crystal's structure and ground state.", "A real form can lie above another if it is made at high pressure or temperature. DFT can also misrank two forms, as r²SCAN puts rutile above anatase, and hcp Co above bcc.", "The gap in r²SCAN+rVV10 is typically 20 to 30% too narrow, by our tests."], "caution": "The crystal's structure or ground state is in some doubt; see the notes after the results.", "values": {"electron_mass_mₑ": 0.29, "electron_density_of_states_mass_mₑ": 0.28, "effective_density_of_conduction_states_at_300_K_per_cm3": 3.8e+18, "conduction_bottom_at": "Γ", "distance_to_the_next_conduction_band_eV": 0.5, "hole_mass_mₑ": 2.2, "hole_masses_by_direction_mₑ": {"along a": 1.6, "along b": 2.0, "along c": 4.1}, "hole_density_of_states_mass_mₑ": 2.4, "effective_density_of_valence_states_at_300_K_per_cm3": 9.1e+19, "valence_top_at": "Γ", "distance_to_the_next_valence_band_eV": 0.0}, "structure": {"cell": {"a": 14.129, "b": 9.091, "c": 7.121}, "sites": [["Na", "4a", 0, 0, 0], ["Na", "4c", 0.0477, 0.25, 0.5033], ["Na", "8d", 0.2342, 0.5518, 0.6397], ["Si", "4c", 0.3338, 0.25, 0.7251], ["Se", "4c", 0.1793, 0.25, 0.8239], ["Se", "4c", 0.3579, 0.25, 0.4087], ["Se", "8d", 0.0953, 0.5464, 0.3456]], "relaxed_in": "r²SCAN+rVV10", "starting_structure": "a measured one from the Crystallography Open Database"}, "ground_state": {"method": "r²SCAN+rVV10", "program": "dft", "energy_above_hull_meV_per_atom": 14, "magnetic_order": "none"}, "notes_on_the_results": {"notes": ["The remaining notes are on the crystal's structure and ground state.", "The crystal lies 14 meV per atom above another structure of this formula, one built by analogy with a form of Cs₄SiSe₄, in space group P-43n."]}, "run_times": {"this_property": ["r²SCAN+rVV10 single point with band energies, 6 runs (36 atoms, 12 k-points): from 17 s (bands at 20 k-points) to 2.1 min (bands at 320 k-points) on 16 vCPUs (AMD EPYC), summing to 8.3 min.", "BoltzTraP2, band interpolation and Boltzmann transport (36 atoms, 12 bands, 323 irreducible k-points): 13 s on 4 vCPUs (AMD EPYC).", "Together these used 2.2 vCPU-hours."]}}